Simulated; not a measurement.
{"property": "binding of a point defect to a dislocation", "host": "AlAs", "host_structure": "zinc-blende", "dislocation": "30° Shockley partial", "burgers_vector": "1/6⟨112⟩, 2.32 Å long", "line": "⟨110⟩", "glide_plane": "{111}", "core": "As core", "form": "glide set, with its core atoms paired along the line", "defect": "Ge in place of As", "series": ["Substitutes for As, and its vacancy, at the 30° Shockley partial (As core) in AlAs, by defect", "Ge in place of As at the dislocations of AlAs, by dislocation"], "definition": "The defect's energy in the perfect crystal less that at its best place found at the core, each over the same cell without it, so that a positive value means attraction. The defect is defined by the atoms added and removed, and may take any shape. The main value has the Fermi level at the middle of each method's own gap, and on each side the charge that HSE06 makes stable there, among those found. The cores' own bands keep their filling.", "cell": "A periodic cell of 576 atoms, 16.1 Å long along the line, has two straight dislocations of opposite sign, joined by a ribbon of intrinsic stacking fault. Each lies 19 Å from the nearest other, and the cell was strained to cancel its mean stress, except along the line. The two cores are chemically unlike, and can carry opposite charges, which shifts each one's electrostatic potential. One dislocation takes the defect.", "method": "Plane-wave PAW DFT in our DFT code, at 0 K, with no vibrations or spin–orbit coupling. Every run has a cutoff of 330 eV (the middle of its fade, and below the program's default for many elements), with our DFT code's larger frozen core for As, and Gaussian smearing of 0.01 eV. r²SCAN relaxed the structures, at its own lattice. The values in HSE06 and a dielectric-dependent r²SCAN hybrid (12.1% exact exchange, which is 1/ε∞ in r²SCAN) are single points on those. Each supercell's energy follows our DFT code's search for lower electronic states, magnetic ones included. The reference is a perfect supercell of 576 atoms with the same length along the line. Forces are under 0.02 eV/Å, at the k-point (¼, ¼, ¼). Charged cells have Kumagai and Oba's correction, with r²SCAN's static permittivity (a mean of 10.3), and the two cells are aligned by the potential at the atoms farthest from the cores. A charge counts only where our own test finds its carriers bound to the defect, and not spread through the cell or along a core. A carrier that only a hybrid's own relaxation would trap is missed.", "search": "At the core the learned potential PET-MAD made 62 relaxations, from unlike sites and from random leaps. At each charge of the main search another learned potential relaxed 42 starts. DFT relaxed 16 structures: the lowest of those and some sites picked for their strain or bonding, and at other charges its own lowest and some with a bond opened. The perfect crystal was searched likewise, with 4 in DFT.", "known_errors": "This kind of calculation missed its small check against measurements. In Si, r²SCAN binds neutral O 44% and neutral B 90% more strongly than measured, and neutral Au 53% more weakly, though measurements average over sites. A weaker check of sites, mostly against images of nitride alloys, passed with 9 of 10: in eight cases in GaN, AlN and diamond (four from one experiment) r²SCAN puts the solute on the observed side of the core, as its size alone would, and in GaN it picks the dislocation that gathers more Al, but not the one that gathers more Mg. Binding energies in other hosts, and the charge levels, are unchecked. In 15 repeats, a cell with 1.8 times the atoms changed r²SCAN's binding by 0.025 eV (3%) on average, and by up to 0.08 eV (20%) for a charged dopant in GaAs. In 5, a longer line changed it by 0.016 eV (1%) on average. In 29 random cases, two searches from different seeds, one twice as wide and neither with exchanges of atoms, gave main values within 0.05 eV in 25. For a vacancy and an interstitial in SiC they differed by 0.6 and 0.7 eV (19 and 66%). In 6 cases the energy at some charge differed by over 0.1 eV, so the other charges and the levels are less sure. On 67 bindings in 14 semiconductors, r²SCAN in VASP differed by 0.024 eV (2%) on average, and at most by 0.18 eV (43%), for Cu in InP. That leaves out five in which VASP ended in another spin state, and those in which it gave no value. In 58 tests of r²SCAN, PBEsol and RPBE on small cells, these settings gave forces within 0.5% of those at 600 eV with the default cores.", "doubts": ["A charged defect's binding here includes the electrostatic potential of a charged line, which depends on the distance to the other core, and in a real crystal on its screening."], "charge": {"at_the_core": -1, "in_the_perfect_crystal": -1}, "binding_energy_eV": {"r²SCAN": 0.87, "HSE06": 0.87, "dielectric-dependent r²SCAN hybrid": 0.9}, "agreement": "All find attraction. They span 0.03 eV, or 3% of their mean size.", "by_charge": {"+1": {"r²SCAN at the core": "changes the other dislocation's bonds, probably by passing carriers to it", "r²SCAN in the perfect crystal": "leaves holes in a band"}, "0": {"r²SCAN at the core": "leaves holes in a band", "r²SCAN in the perfect crystal": "4 Al at 2.43–2.52 Å, 1.0 μB"}, "−1": {"r²SCAN at the core": "3 Al + 1 As at 2.39–2.58 Å, 0.0 μB", "r²SCAN in the perfect crystal": "4 Al at 2.41 Å, 0.0 μB", "binding_eV": {"r²SCAN": 0.87, "HSE06": 0.87}}, "−2": {"r²SCAN at the core": "3 Al + 1 As at 2.40–2.59 Å, 1.0 μB, but not stable while the clean core is neutral, so the core itself may hold these carriers", "r²SCAN in the perfect crystal": "not calculated"}, "−3": {"r²SCAN at the core": "3 Al + 1 As at 2.40–2.61 Å, 0.0 μB, but not stable while the clean core is neutral, so the core itself may hold these carriers", "r²SCAN in the perfect crystal": "not calculated"}}, "charge_levels": {"about": "Transitions between the charges that count, in eV above the perfect crystal's valence edge, so with no shallow, hydrogen-like ones. HSE06 has only the charges that r²SCAN makes stable, or nearly so, in or near its gap, at the core or in the crystal. The core's are given only within the window in which the clean core stays neutral, as judged by the clean array's bands and by opening a bond to trap two carriers.", "r²SCAN": {"crystal's_gap": 1.81, "in_the_perfect_crystal": {"0/−1": 0.24}, "window": [0.69, 1.05], "at_the_core": "none found", "binding_eV_with_the_Fermi_level_at_the_window's_ends": [0.87, 0.87]}, "HSE06": {"crystal's_gap": 2.09, "in_the_perfect_crystal": {"0/−1": 0.37}, "window": [0.68, 1.34], "at_the_core": "none found", "binding_eV_with_the_Fermi_level_at_the_window's_ends": [0.87, 0.87]}}, "by_place": {"about": "r²SCAN's binding at each unlike place that it relaxed, with the charge −1 there and in the perfect crystal.", "columns": ["x from the core's middle (Å)", "y", "the clean site's volume (% over the crystal's)", "nearest atoms", "binding (eV)"], "rows": [[-0.2, -0.9, 4.8, "3 Al + 1 As at 2.39–2.58 Å", 0.87], [-0.2, -0.9, 5.5, "3 Al + 1 As at 2.39–2.57 Å", 0.87], [-3.3, -0.8, 4.4, "4 Al at 2.43–2.46 Å", 0.38], [-2.0, 2.5, 6.2, "4 Al at 2.44–2.45 Å", 0.33], [9.7, 9.1, 0.0, "4 Al at 2.41–2.42 Å", 0.02, "between the dislocations"], [1.0, -4.2, -5.0, "4 Al at 2.37–2.40 Å", 0.01]]}, "structures_in_r²SCAN": {"about": "Of the main states. Atoms are given in Å from the guest, with z along the line, and at the core y normal to {111}. The crystal's nearest neighbours are 2.46 Å apart. A Löwdin charge depends on its basis, and suits only a comparison of the two places.", "clean_core": {"period_ang": 8.03, "in_8.03_ang_of_line": {"rings_of_3_4_5_or_7_atoms": {"5": 3}, "atoms_without_their_four_usual_neighbours": {"As bonded to 3 Al and 1 As": 2}}, "shortest_and_longest_bonds_ang": {"Al–As": [2.41, 2.55], "As–As": [2.53, 2.53]}, "least_and_greatest_bond_angle_deg": [91, 125]}, "at_the_core": {"ang_from_the_core's_middle": 0.9, "side": "the extra half-plane's (compressed)", "clean_site's_Voronoi_volume_percent_over_the_crystal's": 4.8, "clean_site's_neighbours": {"Al": 3, "As": 1}, "electron's_potential_energy_at_the_clean_site_over_the_far_atoms'_eV": -0.79, "nearest_atoms": "3 Al + 1 As at 2.39–2.58 Å", "ang_off_its_site": 0.07, "host_atoms_that_moved_over_0.3_bonds": 0, "Lowdin_charge_e": -0.28, "moment_added_to_the_cell_muB": 0.0, "charge_correction_eV": 0.07, "atoms": ["Ge 0.00 0.00 0.00", "Al -2.15 1.02 -0.22", "Al 0.01 -2.38 -0.56", "Al 2.08 0.97 -0.92", "As 0.03 -0.02 2.58", "As 3.45 0.14 0.97", "Al 2.21 0.97 2.90", "As 1.23 -3.31 1.32", "As -3.40 0.17 1.70", "As -1.78 3.46 0.12", "As -3.13 0.16 -2.37", "As -2.30 -3.20 -0.47", "Al 0.03 -2.38 3.24", "As 1.88 3.40 -1.49", "Al -2.01 0.98 3.58", "As 1.11 -3.09 -2.69", "Al 0.62 4.18 0.43", "Al 3.45 -2.32 1.13", "Al -3.42 -2.30 1.55", "As 3.22 0.17 -3.00"]}, "in_the_perfect_crystal": {"nearest_atoms": "4 Al at 2.41 Å", "ang_off_its_site": 0.0, "host_atoms_that_moved_over_0.3_bonds": 0, "Lowdin_charge_e": -0.53, "moment_added_to_the_cell_muB": 0.0, "charge_correction_eV": 0.07, "atoms": ["Ge 0.00 0.00 0.00", "Al -1.14 0.80 -1.97", "Al -1.14 0.80 1.97", "Al 2.28 0.80 0.00", "Al 0.00 -2.41 0.00", "As -0.01 0.00 -4.02", "As -0.01 0.01 4.02", "As 2.33 3.28 0.00", "As 3.49 0.01 -2.00", "As -2.32 -3.29 0.00", "As -1.17 3.28 -2.02", "As 1.16 -3.30 2.01", "As -3.48 0.01 2.02", "As 3.49 0.01 2.01", "As 1.16 -3.30 -2.00", "As -3.48 0.01 -2.02", "As -1.17 3.28 2.02"]}}, "run_times": ["r²SCAN relaxation of the host alone in the dipole's cell, with a search for lower electronic states, in our DFT code (576 atoms): 28 s on one H100.", "a search of a defect's sites and shapes, with the learned potential PET-MAD, 2 runs (576 atoms): 153 to 217 s each on 16 vCPUs (AMD EPYC 9755).", "r²SCAN relaxation of the defect in the dipole's cell, with a search for lower electronic states, in our DFT code, 16 runs (576 atoms): 28 to 98 s each on one H100.", "relaxations with a learned potential, and not DFT, 8 runs (576 atoms): 2 to 10 s each on one shared H100.", "r²SCAN relaxation of the host after the guest has left, in the dipole's cell, with a search for lower electronic states, in our DFT code, 2 runs (576 atoms): 45 to 50 s each on one H100.", "HSE06 single point of the defect in the dipole's cell, with a search for lower electronic states, in our DFT code, 2 runs (576 atoms): 50 to 63 s each on one H100.", "HSE06 single point of the host alone in the dipole's cell, with a search for lower electronic states, in our DFT code (576 atoms): 48 s on one H100.", "r²SCAN relaxation of carriers that the clean core traps, in the dipole's cell, with a search for lower electronic states, in our DFT code, 2 runs (576 atoms): 32 to 42 s each on one H100.", "HSE06 single point of carriers that the clean core traps, in the dipole's cell, with a search for lower electronic states, in our DFT code (576 atoms): 60 s on one H100.", "dielectric-dependent r²SCAN hybrid single point of the defect in the dipole's cell, with a search for lower electronic states, in our DFT code (576 atoms): 81 s on one H100.", "dielectric-dependent r²SCAN hybrid single point of the host alone in the dipole's cell, with a search for lower electronic states, in our DFT code (576 atoms): 67 s on one H100.", "r²SCAN relaxation of the host alone in the perfect supercell, with a search for lower electronic states, in our DFT code (576 atoms): 24 s on one H100.", "r²SCAN relaxation of the defect in the perfect supercell, with a search for lower electronic states, in our DFT code, 4 runs (576 atoms): 29 to 121 s each on one H100.", "HSE06 single point of the defect in the perfect supercell, with a search for lower electronic states, in our DFT code, 2 runs (576 atoms): 50 to 62 s each on one H100.", "HSE06 single point of the host alone in the perfect supercell, with a search for lower electronic states, in our DFT code (576 atoms): 50 s on one H100.", "dielectric-dependent r²SCAN hybrid single point of the defect in the perfect supercell, with a search for lower electronic states, in our DFT code (576 atoms): 80 s on one H100.", "dielectric-dependent r²SCAN hybrid single point of the host alone in the perfect supercell, with a search for lower electronic states, in our DFT code (576 atoms): 72 s on one H100."]}